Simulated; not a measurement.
{"formula": "Cu6GaSi", "space_group": "Pmm2", "property": "electric field gradients and quadrupole couplings", "method": {"name": "r²SCAN", "program": "dft", "known_error": "In our tests on 74 crystals, 83 quadrupole couplings of various elements lay typically 10% from the measured ones, and within 25% four times in five, though small ones can be far off."}, "notes": ["The gradients are for atoms at rest. Vzz is the tensor's principal value of largest size. A coupling is the size of eQVzz/h, for the isotope's tabulated quadrupole moment Q (Stone, IAEA, INDC(NDS)-0833, 2021). A site's number counts its element's sites in the structure's order."], "caution": "Some of these results are doubtful; see the notes after them.", "structure": {"cell": {"a": 4.126, "b": 5.158, "c": 4.464}, "sites": [["Cu", "1a", 0, 0, 0], ["Cu", "1d", 0.5, 0.5, 0.3214], ["Cu", "2g", 0, 0.2439, 0.487], ["Cu", "2h", 0.5, 0.2457, 0.8193], ["Ga", "1b", 0, 0.5, 0.9763], ["Si", "1c", 0.5, 0, 0.3255]], "relaxed_in": "r²SCAN", "starting_structure": "a guess, made by putting other elements into a known structure and scaling its cell"}, "values": {"sites": {"Cu1": {"Vzz_1e21_V_per_m2": -1.67, "asymmetry": 0.1, "Vzz_axis": "along c", "isotope": "63Cu", "quadrupole_coupling_size_MHz": 8.9, "highest_NQR_line_MHz": 4.46}, "Cu2": {"Vzz_1e21_V_per_m2": -1.28, "asymmetry": 0.74, "Vzz_axis": "along c", "isotope": "63Cu", "quadrupole_coupling_size_MHz": 6.82, "highest_NQR_line_MHz": 3.71}, "Cu3": {"Vzz_1e21_V_per_m2": -0.58, "asymmetry": 0.49, "Vzz_axis": "at 25° to its shortest bond (to Cu)", "isotope": "63Cu", "quadrupole_coupling_size_MHz": 3.07, "highest_NQR_line_MHz": 1.6}, "Cu4": {"Vzz_1e21_V_per_m2": 0.77, "asymmetry": 0.71, "Vzz_axis": "along its bonds to Cu and Si", "isotope": "63Cu", "quadrupole_coupling_size_MHz": 4.11, "highest_NQR_line_MHz": 2.22}, "Ga": {"Vzz_1e21_V_per_m2": 0.98, "asymmetry": 0.48, "isotope": "69Ga", "quadrupole_coupling_size_MHz": 4.06, "highest_NQR_line_MHz": 2.11}, "Si": {"Vzz_1e21_V_per_m2": -0.93, "asymmetry": 0.25}}}, "ground_state": {"method": "r²SCAN", "program": "dft", "energy_above_hull_meV_per_atom": 10, "magnetic_order": "none"}, "notes_on_the_results": {"notes": ["At Cu3, a coarser mesh of k-points changes the gradient by 6%.", "At Cu4, a coarser mesh of k-points changes the gradient by 8%.", "By Löwdin's projections, Cu1's d orbitals hold 9.74 electrons, and dxy + dx²−y² − (dxz + dyz)/2 − dz² is −0.02, with z along the axis of Vzz; Cu2's d orbitals hold 9.74 electrons, and dxy + dx²−y² − (dxz + dyz)/2 − dz² is −0.02, with z along the axis of Vzz; Cu4's d orbitals hold 9.74 electrons, and dxy + dx²−y² − (dxz + dyz)/2 − dz² is +0.01, with z along the axis of Vzz. These counts move charge from anions to cations, so they compare only between sites with like neighbours, and to about 0.03 electron. A positive imbalance makes Vzz more positive, but uneven p orbitals, which aren't counted, often outweigh it.", "At Ga and Si, a coarser mesh of k-points may change the gradient by up to a quarter, or by 0.04 × 10²¹ V/m² where it is small."]}, "run_times": {"this_property": ["r²SCAN single point with electric field gradients, 2 runs (8 atoms): 31 s (1,980 k-points) and 44 s (4,004 k-points) on 16 vCPUs (AMD EPYC).", "r²SCAN single point (8 atoms, 896 k-points): 77 s on 4 vCPUs (Intel Xeon).", "Together these used 25 vCPU-minutes."]}}